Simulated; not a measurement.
{"formula": "Cs3Cd2Cl7", "space_group": "I4/mmm", "property": "refractive index and optical absorption", "method": {"name": "r²SCAN+rVV10 by independent particles, moved to HSE06's gap, without excitons, local fields, phonons or spin–orbit coupling", "program": "dft", "known_error": "In our tests on 54 crystals with direct gaps over 1.2 eV, it missed the refractive index measured below the gap by 3% on average, while Abbe numbers were about a quarter too high, and absorption near the edge was often only half the measured."}, "notes": ["The onsets share the error of HSE06's gap. In our tests on 31 oxides and halides of Zn, Cd, Ga, In, Ge, Sn or Sb, HSE06's gap was nearly always narrower than the measured one, by 0.55 eV on average.", "The remaining notes are on the crystal's structure and ground state.", "The gap of a halide in r²SCAN+rVV10 is typically 25 to 35% too narrow, by our tests."], "structure": {"cell": {"a": 5.228, "c": 27.181}, "sites": [["Cs", "2a", 0, 0, 0], ["Cs", "4e", 0, 0, 0.1815], ["Cd", "4e", 0, 0, 0.4027], ["Cl", "2b", 0, 0, 0.5], ["Cl", "4e", 0, 0, 0.3079], ["Cl", "8g", 0, 0.5, 0.0936]], "relaxed_in": "r²SCAN+rVV10", "starting_structure": "a calculated one, made by putting other elements into a structure from the Materials Project or the Crystallography Open Database and relaxing it with the learned potential PET-OMat"}, "values": {"refractive_index_at_long_wavelengths": 1.74, "electronic_permittivity": 3.01, "refractive_index_at_589_nm": 1.76, "refractive_index_at_589_nm_by_polarisation": {"across c": 1.76, "along c": 1.77}, "birefringence_at_long_wavelengths": 0.005, "birefringence_at_589_nm": 0.005, "abbe_number": 36, "onset_of_direct_absorption_at_1_per_μm_eV": 4.41, "onset_above_band_gap_eV": 0.56, "onset_of_direct_absorption_at_10_per_μm_eV": 5.93, "direct_absorption_at_589_nm_per_μm": 0, "efficiency_of_an_ideal_solar_cell_0.5_μm_thick_by_direct_absorption_percent": 0.0}, "ground_state": {"method": "r²SCAN+rVV10", "program": "dft", "energy_above_hull_meV_per_atom": 0, "magnetic_order": "none"}, "notes_on_the_results": {"notes": ["Every transition is moved up by 0.77 eV, which makes the least direct gap 4.40 eV, as in HSE06. The band gap in HSE06 is 3.86 eV, and without phonons nothing is absorbed between the two.", "The transition across r²SCAN+rVV10's least direct gap, at Γ, is allowed: its Kane energy 2|p|²/m is 1.98 eV, as a mean over polarisations (3.0 across c and 0.00 along c). That is summed over the 2 transitions within about 0.03 eV of the lowest. Another strong transition lies only 0.06 eV higher, and isn't counted.", "The polarisations' onsets lie close together: their spread, from where one reaches 1 per μm to where all do, is 0.04 eV.", "Up to 11 eV, the mean ε₂, smoothed by 0.1 eV, has a peak of 3.5 at 9.8 eV."]}, "run_times": {"this_property": ["HSE06 single point with band energies (12 atoms, 25 k-points, bands at 4 k-points): 15 s on 16 vCPUs (AMD EPYC).", "r²SCAN+rVV10 single point with independent-particle optics (12 atoms, 49 k-points, 123 bands, k·p interpolation between the k-points): 76 s on 4 vCPUs (Intel Xeon).", "r²SCAN+rVV10 single point with independent-particle optics (12 atoms, 49 k-points, 1 k-point for the optics, 32 empty bands): 46 s on 4 vCPUs (Intel Xeon).", "Together these used 12 vCPU-minutes."]}}